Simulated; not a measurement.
{"formula": "Sr2CaWO6", "space_group": "Fm-3m", "property": "orbital make-up of the electronic states", "method": {"name": "r²SCAN, with Löwdin's projections of the states", "program": "our DFT code", "known_error": "In our tests on 61 crystals, our DFT code and VASP agreed within 0.05 eV on a centre and 1 point on a share nine times in ten, but another choice of orbitals often changes a share by 10 to 60% of itself, and typically moves a centre by 0.1 eV, or by 0.3 for an early metal's d and 0.7 for a metal's p."}, "notes": ["Our DFT code projects the states on free atoms' orbitals, made orthogonal by Löwdin's method, and our own script averages over energy, so counts and shares are approximate.", "A shell's centre is the mean energy of the middle 80% of its filled states, over all its element's atoms, and its marks are the means around their 10% and 90% points. Its count includes its share of the bonds, so a formally empty shell has one too.", "What a shell has below the lowest energy that is counted, as in the 2s bands of N, O and F, is left out, so its count can be short.", "Energies are from the valence-band top, and states are counted down to −12 eV. A shell may have gaps between its marks, so its centre is a mean and needn't be a level. Weight in a distant band can pull a mark far out, and the centre too.", "The shares of the highest filled and the lowest empty state are means over any states that are degenerate with them. Those within 0.3 eV can differ, since a flatter band nearby can outweigh that state.", "The rest of the states lies in shells that aren't named, such as most elements' outer s, or in no orbital, as between the atoms. Most metals' empty p shells aren't projected on, so their neighbours' counts and shares take in part of that weight.", "The empty d shells of Sr and Ca are projected on for the shares, and not for the counts.", "The d shells of Sr and Ca are wide enough to take in part of the neighbours' states, so their weight in the filled states can be too high.", "These states are calculated without spin–orbit coupling, which would split W 5d.", "The remaining notes are on the crystal's structure and ground state.", "In a wide-gap oxide of Ti, V, Nb, Ta, Mo or W, the gap in r²SCAN is typically 0 to 15% below the measured edge of absorption, by our tests."], "values": {"filled_shells": {"W 5d": {"electrons_per_atom": 3.0, "centre_eV": -4.17, "lower_mark_eV": -4.5, "upper_mark_eV": -3.9}, "O 2p": {"electrons_per_atom": 5.1, "centre_eV": -1.97, "lower_mark_eV": -4.2, "upper_mark_eV": -0.5}}, "shares_within_0.3_eV_of_the_valence_band_top_percent": {"O 2p": 97, "Sr 4d": 2, "the rest": 1}, "shares_within_0.3_eV_of_the_conduction_band_bottom_percent": {"W 5d": 60, "O 2p": 15, "Ca 3d": 11, "Sr 4d": 9, "the rest": 4}, "shares_of_the_highest_filled_state_percent": {"O 2p": 99, "the rest": 1}, "shares_of_the_lowest_empty_state_percent": {"W 5d": 64, "Ca 3d": 11, "Sr 4d": 11, "O 2p": 9, "the rest": 3}}, "structure": {"cell": {"a": 8.262}, "sites": [["Sr", "8c", 0.25, 0.25, 0.25], ["Ca", "4a", 0, 0, 0], ["W", "4b", 0.5, 0.5, 0.5], ["O", "24e", 0.2687, 0, 0]], "relaxed_in": "r²SCAN", "starting_structure": "a calculated one from the Materials Project"}, "ground_state": {"method": "r²SCAN", "program": "our DFT code", "energy_above_hull_meV_per_atom": 68, "magnetic_order": "none"}, "notes_on_the_results": {"notes": ["The remaining notes are on the crystal's structure and ground state.", "The crystal lies 68 meV per atom above another structure of this formula, a measured one (COD 2104688) in space group P2_1/c."]}, "run_times": {"this_property": ["Our DFT code, r²SCAN single point with density of states, 2 runs (10 atoms, 6×6×6 k-mesh, 12×12×12 k-mesh for the density of states): 6 s each on 16 vCPUs (AMD EPYC).", "Of these, the runs added for the analysis of the shells (methods run: r²SCAN) used 96 vCPU-seconds.", "Of these, the runs added for the analysis of the band edges (methods run: r²SCAN) used 96 vCPU-seconds.", "A calculation may also rest on runs that weren't added for it."]}}